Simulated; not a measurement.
{"formula": "SrBe2N2", "space_group": "I4/mcm", "property": "phonon spectrum", "method": {"name": "harmonic phonons by finite displacements in r²SCAN", "program": "The DFT code for the forces and phonopy 4.13 for the interpolation, with our own scripts for the force constants and sums", "known_error": "In our tests of r²SCAN on insulators without moments, the highest optical frequency at Γ, without any longitudinal shift, was typically 1.3% from the measured one (91 crystals) and the entropy at 298 K 1.2% (62), with nine in ten within about 6 and 4%, but one soft polar mode was 30% too low."}, "notes": ["The force constants are from frozen waves at 10 distinct wavevectors, on a superlattice that is at least 15 Å across.", "The LO–TO splitting is from Born charges and ε∞ found by perturbation theory with r²SCAN.", "The optical frequencies at Γ are without the shift of the longitudinal modes.", "The sums over the modes are given whether or not the crystal survives to each temperature, and leave out anharmonicity and thermal expansion.", "An instability between the calculated wavevectors could be missed, as could a weak one to a uniform strain.", "The Debye temperature is that of a Debye spectrum with the same mean frequency, and can lie far from the usual one, which rests on the sound waves.", "The dispersion's lines are in the reciprocal axes of the conventional cell, and run from Γ up to the wave that doubles the primitive cell. At ζ = 0 the longitudinal modes have their shift for that direction.", "Wavevectors q are in the reciprocal axes of the conventional cell.", "The remaining notes are on the crystal's structure and ground state.", "The gap in r²SCAN is typically 20 to 30% too narrow, by our tests."], "values": {"has_imaginary_modes": false, "highest_frequency_cm-1": 1109, "optical_frequencies_at_gamma_cm-1": [125, 125, 136, 184, 211, 211, 214, 214, 222, 290, 564, 564, 602, 620, 620, 636, 644, 659, 695, 697, 826, 826, 836, 918, 918, 1033, 1045], "highest_longitudinal_frequency_at_gamma_cm-1": 1093, "frequencies_at_zone_boundary_cm-1": {"q = (1/2, 1/2, 0)": [106, 108, 111, 125, 152, 177, 187, 205, 219, 260, 300, 313, 465, 472, 526, 528, 552, 572, 632, 661, 700, 703, 726, 727, 861, 874, 922, 967, 1084, 1109], "q = (1/2, 0, 1/2)": [108, 108, 127, 127, 150, 150, 217, 217, 234, 234, 311, 311, 450, 450, 518, 518, 555, 555, 649, 649, 695, 695, 746, 746, 885, 885, 992, 992, 1031, 1031], "q = (0, 0, 1)": [115, 115, 121, 152, 152, 182, 182, 206, 206, 210, 247, 250, 286, 548, 548, 619, 620, 620, 628, 652, 679, 692, 696, 829, 834, 834, 922, 922, 1044, 1045]}, "dispersion_cm-1": {"(ζ, 0, 0)": {"ζ = 0": [0, 0, 0, 125, 125, 136, 184, 211, 214, 214, 222, 256, 290, 564, 564, 602, 620, 631, 636, 644, 659, 695, 697, 826, 836, 838, 918, 1033, 1045, 1093], "ζ = 1/2": [92, 115, 126, 130, 148, 158, 179, 216, 237, 248, 310, 312, 448, 451, 517, 519, 552, 556, 633, 662, 694, 695, 739, 753, 882, 889, 983, 996, 1017, 1063], "ζ = 1": [115, 115, 121, 152, 152, 182, 182, 206, 206, 210, 247, 250, 286, 548, 548, 619, 620, 620, 628, 652, 679, 692, 696, 829, 834, 834, 922, 922, 1044, 1045]}, "(ζ, ζ, 0)": {"ζ = 0": [0, 0, 0, 125, 125, 136, 184, 211, 214, 214, 222, 256, 290, 564, 564, 602, 620, 631, 636, 644, 659, 695, 697, 826, 836, 838, 918, 1033, 1045, 1093], "ζ = 1/4": [72, 85, 114, 125, 144, 149, 177, 215, 229, 232, 241, 360, 373, 471, 546, 553, 568, 588, 638, 650, 698, 699, 717, 758, 846, 919, 933, 971, 1060, 1102], "ζ = 1/2": [106, 108, 111, 125, 152, 177, 187, 205, 219, 260, 300, 313, 465, 472, 526, 528, 552, 572, 632, 661, 700, 703, 726, 727, 861, 874, 922, 967, 1084, 1109]}, "(0, 0, ζ)": {"ζ = 0": [0, 0, 0, 125, 125, 136, 211, 211, 214, 214, 222, 290, 309, 564, 564, 602, 620, 620, 636, 659, 686, 695, 697, 826, 826, 836, 918, 918, 1033, 1045], "ζ = 1/2": [75, 75, 127, 129, 139, 139, 195, 195, 216, 216, 235, 288, 292, 556, 556, 616, 620, 620, 628, 655, 683, 694, 695, 830, 830, 833, 919, 919, 1039, 1045], "ζ = 1": [115, 115, 121, 152, 152, 182, 182, 206, 206, 210, 247, 250, 286, 548, 548, 619, 620, 620, 628, 652, 679, 692, 696, 829, 834, 834, 922, 922, 1044, 1045]}}, "density_of_states": {"bin_width_cm-1": 100, "percent_of_modes": [2, 20, 15, 4, 4, 14, 14, 7, 5, 8, 7, 0]}, "mean_frequency_cm-1": 509, "mean_frequency_by_element_cm-1": {"Sr": 139, "Be": 689, "N": 515}, "debye_temperature_of_the_mean_frequency_K": 977, "widest_gap_cm-1": 0, "zero_point_energy_meV_per_atom": 94.7, "vibrational_free_energy_meV_per_atom": {"50 K": 95, "100 K": 93, "200 K": 87, "298 K": 74, "600 K": 6, "1000 K": -136}, "vibrational_entropy_J_per_K_mol_atoms": {"50 K": 0.8, "100 K": 3.6, "200 K": 9.5, "298 K": 14.9, "600 K": 28.0, "1000 K": 39.5}, "isochoric_heat_capacity_J_per_K_mol_atoms": {"50 K": 2.2, "100 K": 6.1, "200 K": 11.4, "298 K": 15.5, "600 K": 21.4, "1000 K": 23.5}, "isochoric_specific_heat_at_298_K_J_per_g_K": 0.58, "mean_on_site_force_constant_N_per_m": {"Sr": 120, "Be": 281, "N": 284}, "rms_displacement_along_one_axis_at_298_K_Å": {"Sr": 0.076, "Be": 0.074, "N": 0.081}, "rms_displacement_along_one_axis_at_0_K_Å": {"Sr": 0.039, "Be": 0.058, "N": 0.058}, "rms_displacement_by_axis_at_298_K_Å": {"Sr": {"c": 0.078, "perpendicular to c": 0.076}, "Be": {"c": 0.089, "perpendicular to c": 0.066}, "N": {"c": 0.109, "perpendicular to c": 0.062}}}, "structure": {"cell": {"a": 5.598, "c": 7.564}, "sites": [["Sr", "4a", 0, 0, 0.25], ["Be", "8h", 0.127, 0.627, 0], ["N", "8h", 0.3321, 0.8321, 0]], "relaxed_in": "r²SCAN", "starting_structure": "a measured one from the Crystallography Open Database"}, "ground_state": {"method": "r²SCAN", "program": "dft", "energy_above_hull_meV_per_atom": 0, "magnetic_order": "none"}, "notes_on_the_results": {"notes": ["The zone's boundary is listed only where a wave doubles the cell. The softest mode there has 82% of its kinetic energy on Sr, and moves the atoms mostly perpendicular to c.", "The spectrum has no gap wider than 6 cm⁻¹."]}, "run_times": {"this_property": ["r²SCAN single point, 7 runs (10 atoms, 256 k-points): 8 to 23 s each on 4 vCPUs (AMD EPYC), summing to 2.0 min.", "r²SCAN single point, 46 runs: from 10 s (20 atoms, 128 k-points) to 31 s (40 atoms, 64 k-points) on 16 vCPUs (AMD EPYC), summing to 17 min.", "r²SCAN DFPT permittivity and Born charges with their ground state (10 atoms, 5×5×5 k-mesh, further k-points of its own for the field's response): 5 s on 16 vCPUs (AMD EPYC).", "phonopy, phonon spectrum and thermal properties from given force constants (10 atoms): 6 s on 4 vCPUs (AMD EPYC).", "phonopy, phonon density of states from given force constants (10 atoms): 4 s on 4 vCPUs (AMD EPYC).", "phonopy, phonon dispersion from given force constants (10 atoms): 3 s on 4 vCPUs (AMD EPYC).", "Together these used 4.6 vCPU-hours."]}}